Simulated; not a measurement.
{"material": "amorphous SiO₂/largely crystalline HfO₂ with an oxide layer of 75% C and 25% Ag", "family": "dipole layers between amorphous silica and largely crystalline hafnia", "design": {"dopant": "C", "codopant": "Ag", "share": 25}, "added_cations_1e14_per_cm2": {"Ag": 1.81, "C": 5.44}, "method": "Learned potentials made this structure. NEP89 quenched the two films, and PET-MAD relaxed them, and then, with every mass set to 25 u, melted the middle of the stack at 5000 K, held it at 3200 K for 4.5 ps, cooled it to 1400 K in 9 ps and then to 100 K, and relaxed it. r²SCAN at 500 eV (PAW, Γ point, dipole correction) then relaxed it for up to 12 steps, towards 0.12 eV/Å. Atoms tagged 0 stayed where the potentials put them, and those tagged 2 moved as one body. The undoped stacks' and crystalline oxides' values were calculated beforehand in the DFT code, with the same PAW files. A threshold shift is the vacuum step of a blank, which is the same stack with a layer of HfO₂, less this stack's. In trials with C alone, no chain of bonds joined the silica to the hafnia in 12 of 16 cells. The shift of such a cell is that of two separate faces with the oxide between them, and not of a bonded gate stack. About half of the carbon was free CO₂.", "check_against_measurements": "This method missed its check: for six elements, differences between mean shifts were 0.32 V off, where 0.25 was allowed and predicting no change gives 0.44. That supports a large change's direction, and not its size. The other quantities are unchecked. No measured shift was compared for Ag. No measured shift was compared for C.", "limits": "There is no silicon channel, gate metal or fixed charge, and the layer was put at the interface by hand. The potentials have no explicit long-range electrostatics. PET-MAD's energies favour large dipoles more than r²SCAN's do, so it probably exaggerates differences between layers. The slab's free faces can set its gap. The melt's height is fixed by an assumed volume for each oxide, which the added thickness mostly repeats.", "note": "This is one small glass. Its step scatters from glass to glass by 0.6 to 1.2 V, depending on the layer, so only the mean of many is a prediction. A state's shares are as the DFT code divides it among the atoms, and another division would give other shares.", "zero_of_the_shifts": "The blank only adds HfO₂ to HfO₂, which should shift nothing, yet its vacuum step lies 0.26 ± 0.05 V from that of the stack with no layer, for an unknown cause. So the zero of these shifts is unsure by about that much, and those from the blank were mostly more negative than the measured ones.", "threshold_shift_of_all_cells_V": {"mean": -0.97, "standard_error": 0.121, "cells": 117, "mean_from_the_stack_with_no_layer": -0.696}, "r2SCAN": {"vacuum_step_hafnia_less_silica_eV": 1.128, "slab_gap_eV": 0.954, "highest_filled_state_shares": {"O": 0.6, "Si": 0.0, "Hf": 0.03, "C": 0.0, "Ag": 0.37}, "lowest_empty_state_shares": {"O": 0.45, "Si": 0.06, "Hf": 0.0, "C": 0.48, "Ag": 0.0}, "threshold_shift_V": -2.653, "largest_force_left_eV_per_angstrom": 1.288, "dopants": {"Ag": {"effective_coordination_number": 2.81, "oxygen_bond_angstrom": 2.259, "share_of_its_oxygens_on_Si": 0.0, "share_of_its_oxygens_on_Hf": 0.8}, "C": {"effective_coordination_number": 2.27, "oxygen_bond_angstrom": 1.205, "share_of_its_oxygens_on_Si": 0.36, "share_of_its_oxygens_on_Hf": 0.14}}, "Si_O_Si_bridges": 46, "oxygens_on_one_Si": 5, "O_O_bonds": 0}, "structure_from_the_learned_potentials": {"cell_angstrom": [10.5, 10.5, 30.0], "elements": "O Si Si O O O Si O O O O Si O Si Si O Si Si O O O Si Si O O O O O O O O O Si O O O Si Si O O O Si O O O O Si O Si O Si O O O O Si O O Si Si O O Si Si O O Si O Si O O O Hf O O Hf O O Hf O O O Hf Hf Hf O O Hf O O Hf O O Hf O O O Hf O O O O O O Hf Hf O O O O O O O O O O O Hf Hf O O O O O O Hf Hf O O Hf O O Hf Hf Hf O O O O Hf O Hf Hf Hf O C C O O C O O O C O O O O O C Ag C Ag O O", "tags": "110111100111101011111011101101111001010000000011000001100111110010010000122122112221122122111222111111122111211212221221112122122211222221111221111111111111111111111", "positions_angstrom": [[1.334, 2.392, 9.728], [2.134, 8.432, 9.467], [0.545, 3.571, 8.91], [5.166, 3.938, 15.245], [0.105, 4.543, 10.113], [6.835, 2.652, 12.006], [1.116, 1.842, 13.903], [4.433, 6.752, 5.323], [5.133, 9.379, 5.819], [8.23, 9.246, 10.115], [4.867, 5.5, 9.58], [9.718, 5.618, 10.882], [7.073, 10.43, 12.104], [8.955, 9.348, 6.959], [4.343, 8.573, 11.574], [5.259, 4.156, 5.379], [0.254, 8.249, 11.84], [7.899, 9.083, 11.668], [1.299, 8.836, 12.962], [3.206, 9.835, 9.23], [8.765, 4.698, 11.889], [8.358, 6.497, 8.213], [2.389, 10.028, 12.752], [1.527, 2.987, 15.088], [0.695, 2.298, 12.427], [4.256, 7.725, 7.76], [8.87, 6.455, 9.774], [0.028, 6.62, 11.87], [6.817, 6.023, 8.136], [2.099, 0.429, 11.426], [9.316, 8.872, 12.398], [7.259, 7.465, 11.93], [4.738, 10.294, 9.396], [9.848, 2.943, 7.935], [9.446, 10.3, 8.173], [3.969, 9.592, 12.809], [4.066, 5.213, 5.757], [0.941, 1.463, 10.988], [5.896, 3.523, 7.789], [5.955, 1.586, 5.863], [10.474, 4.151, 5.646], [6.244, 3.152, 6.243], [1.408, 8.662, 7.996], [2.59, 8.597, 5.755], [10.284, 9.016, 6.034], [8.441, 7.936, 7.533], [7.296, 4.155, 11.563], [7.733, 1.256, 9.878], [6.064, 0.06, 6.477], [7.864, 3.404, 6.056], [1.165, 8.214, 6.463], [2.559, 4.74, 5.309], [1.379, 4.453, 7.812], [5.186, 1.041, 10.45], [10.077, 0.696, 10.63], [1.242, 4.994, 6.26], [0.971, 6.608, 6.292], [2.486, 6.77, 9.205], [6.664, 1.232, 11.109], [8.922, 0.156, 9.628], [5.357, 9.049, 10.397], [7.088, 4.153, 9.99], [9.262, 3.897, 6.721], [3.867, 6.323, 8.55], [2.946, 8.146, 11.032], [5.434, 0.229, 7.977], [4.122, 8.143, 6.162], [0.689, 8.654, 10.349], [6.134, 4.733, 8.85], [9.126, 5.378, 7.363], [7.634, 10.082, 6.32], [3.843, 5.244, 7.356], [3.818, 2.398, 19.439], [5.564, 7.763, 22.874], [5.563, 10.486, 22.681], [0.317, 2.416, 19.317], [9.064, 7.762, 22.873], [7.316, 5.277, 24.636], [0.345, 7.653, 19.469], [7.284, 3.847, 20.801], [9.066, 10.486, 22.681], [0.313, 2.836, 24.686], [9.064, 3.984, 24.262], [9.063, 4.981, 20.51], [7.318, 2.383, 19.392], [3.813, 5.277, 24.636], [9.062, 2.512, 22.873], [3.78, 7.663, 19.434], [3.813, 8.085, 24.688], [7.313, 2.835, 24.691], [9.062, 10.216, 20.508], [0.337, 1.169, 20.97], [7.318, 7.172, 17.205], [9.065, 9.233, 24.264], [0.314, 8.085, 24.687], [0.315, 0.028, 24.638], [7.326, 2.33, 16.913], [2.075, 4.978, 20.528], [5.37, 6.32, 19.044], [7.316, 9.155, 20.699], [7.323, 6.382, 20.872], [9.134, 8.766, 19.001], [0.327, 9.129, 20.863], [0.313, 5.278, 24.636], [2.064, 3.983, 24.262], [7.299, 7.649, 19.145], [3.791, 6.402, 21.044], [5.542, 1.125, 19.079], [7.314, 0.026, 24.638], [3.796, 1.153, 21.031], [5.559, 3.599, 18.908], [9.066, 5.237, 22.678], [3.85, 3.859, 20.841], [2.065, 10.486, 22.681], [5.564, 5.237, 22.68], [5.564, 2.512, 22.875], [7.315, 1.158, 21.018], [5.564, 3.984, 24.263], [7.313, 6.648, 23.162], [2.061, 6.364, 19.065], [9.289, 6.276, 19.003], [0.336, 6.387, 21.057], [2.064, 2.511, 22.873], [9.027, 3.556, 19.012], [3.814, 2.836, 24.689], [3.814, 1.397, 23.164], [5.568, 4.997, 20.532], [7.314, 8.085, 24.69], [2.063, 5.237, 22.679], [2.064, 9.233, 24.263], [0.318, 3.866, 20.756], [3.803, 9.127, 20.838], [0.313, 6.647, 23.161], [5.565, 9.233, 24.264], [0.312, 1.397, 23.163], [2.064, 7.763, 22.871], [3.814, 0.027, 24.639], [2.111, 1.121, 19.024], [2.122, 3.566, 19.017], [2.058, 10.262, 20.52], [2.054, 8.827, 18.998], [7.313, 1.397, 23.164], [3.813, 6.648, 23.162], [5.578, 10.21, 20.52], [5.069, 7.214, 12.304], [0.513, 2.471, 15.842], [1.364, 5.909, 14.386], [2.277, 5.662, 13.726], [9.049, 1.097, 19.047], [4.576, 3.46, 14.364], [7.419, 1.057, 14.982], [4.07, 8.387, 16.281], [10.353, 1.63, 15.023], [7.378, 1.669, 15.955], [0.443, 6.149, 15.059], [4.01, 2.979, 13.478], [5.502, 8.798, 18.983], [2.118, 0.596, 13.976], [6.314, 5.422, 12.225], [4.47, 9.472, 16.164], [9.199, 6.466, 16.579], [6.232, 6.715, 12.131], [6.276, 5.257, 17.146], [0.272, 2.701, 16.994], [4.851, 0.056, 16.028]]}, "structure_after_r2SCAN": {"cell_angstrom": [10.5, 10.5, 30.0], "elements": "O Si Si O O O Si O O O O Si O Si Si O Si Si O O O Si Si O O O O O O O O O Si O O O Si Si O O O Si O O O O Si O Si O Si O O O O Si O O Si Si O O Si Si O O Si O Si O O O Hf O O Hf O O Hf O O O Hf Hf Hf O O Hf O O Hf O O Hf O O O Hf O O O O O O Hf Hf O O O O O O O O O O O Hf Hf O O O O O O Hf Hf O O Hf O O Hf Hf Hf O O O O Hf O Hf Hf Hf O C C O O C O O O C O O O O O C Ag C Ag O O", "tags": "110111100111101011111011101101111001010000000011000001100111110010010000122122112221122122111222111111122111211212221221112122122211222221111221111111111111111111111", "positions_angstrom": [[1.357, 2.38, 9.663], [2.144, 8.42, 9.474], [0.545, 3.571, 8.91], [4.955, 3.994, 14.466], [0.105, 4.532, 10.114], [6.812, 2.67, 11.98], [1.124, 2.012, 13.815], [4.433, 6.752, 5.323], [5.133, 9.379, 5.819], [8.242, 9.244, 10.13], [4.865, 5.502, 9.572], [9.728, 5.623, 10.886], [7.086, 10.437, 12.103], [8.955, 9.348, 6.959], [4.334, 8.586, 11.589], [5.259, 4.156, 5.379], [0.279, 8.243, 11.852], [7.921, 9.09, 11.693], [1.32, 8.867, 12.949], [3.211, 9.831, 9.226], [8.757, 4.717, 11.879], [8.358, 6.497, 8.213], [2.361, 10.103, 12.767], [1.569, 3.322, 14.778], [0.684, 2.344, 12.307], [4.256, 7.725, 7.76], [8.884, 6.456, 9.765], [0.056, 6.617, 11.857], [6.817, 6.023, 8.136], [2.103, 0.434, 11.39], [9.345, 8.873, 12.395], [7.273, 7.482, 11.937], [4.74, 10.298, 9.409], [9.848, 2.943, 7.935], [9.446, 10.3, 8.173], [3.931, 9.63, 12.782], [4.066, 5.213, 5.757], [0.957, 1.468, 10.937], [5.896, 3.523, 7.789], [5.955, 1.586, 5.863], [10.474, 4.151, 5.646], [6.244, 3.152, 6.243], [1.408, 8.662, 7.996], [2.59, 8.597, 5.755], [10.284, 9.016, 6.034], [8.441, 7.936, 7.533], [7.29, 4.171, 11.56], [7.732, 1.25, 9.878], [6.064, 0.06, 6.477], [7.864, 3.404, 6.056], [1.165, 8.214, 6.463], [2.559, 4.74, 5.309], [1.379, 4.453, 7.812], [5.191, 1.046, 10.445], [10.094, 0.694, 10.594], [1.242, 4.994, 6.26], [0.971, 6.608, 6.292], [2.464, 6.751, 9.169], [6.667, 1.235, 11.119], [8.922, 0.151, 9.633], [5.354, 9.057, 10.403], [7.096, 4.167, 9.982], [9.262, 3.897, 6.721], [3.867, 6.323, 8.55], [2.982, 8.082, 10.998], [5.434, 0.229, 7.977], [4.122, 8.143, 6.162], [0.712, 8.65, 10.354], [6.134, 4.733, 8.85], [9.126, 5.378, 7.363], [7.634, 10.082, 6.32], [3.843, 5.244, 7.356], [3.512, 3.93, 18.822], [5.269, 9.301, 22.278], [5.268, 12.024, 22.084], [0.022, 3.945, 18.77], [8.768, 9.3, 22.276], [7.02, 6.814, 24.039], [0.042, 9.211, 18.882], [6.994, 5.375, 20.188], [8.771, 12.024, 22.085], [0.018, 4.374, 24.089], [8.768, 5.522, 23.666], [8.77, 6.514, 19.938], [7.039, 3.91, 18.806], [3.518, 6.815, 24.039], [8.766, 4.05, 22.276], [3.476, 9.195, 18.837], [3.518, 9.623, 24.091], [7.018, 4.373, 24.094], [8.751, 11.738, 19.936], [0.054, 2.69, 20.379], [6.956, 8.64, 16.576], [8.77, 10.771, 23.668], [0.019, 9.623, 24.09], [0.019, 1.565, 24.041], [7.126, 3.509, 16.35], [1.777, 6.528, 19.927], [5.095, 7.889, 18.514], [7.005, 10.669, 20.095], [7.036, 7.917, 20.284], [8.827, 10.325, 18.392], [0.024, 10.659, 20.278], [0.017, 6.815, 24.039], [1.769, 5.521, 23.666], [7.008, 9.18, 18.562], [3.467, 7.924, 20.44], [5.251, 2.678, 18.474], [7.018, 1.564, 24.041], [3.501, 2.687, 20.417], [5.288, 5.15, 18.255], [8.77, 6.774, 22.082], [3.56, 5.391, 20.202], [1.769, 12.023, 22.084], [5.269, 6.775, 22.083], [5.269, 4.05, 22.278], [7.007, 2.677, 20.414], [5.269, 5.521, 23.666], [7.018, 8.186, 22.565], [1.759, 7.908, 18.45], [8.955, 7.844, 18.454], [0.051, 7.917, 20.446], [1.769, 4.049, 22.276], [8.756, 5.11, 18.377], [3.519, 4.374, 24.092], [3.518, 2.934, 22.567], [5.275, 6.537, 19.966], [7.019, 9.622, 24.093], [1.768, 6.774, 22.083], [1.769, 10.77, 23.667], [0.024, 5.398, 20.182], [3.512, 10.659, 20.23], [0.018, 8.185, 22.565], [5.269, 10.771, 23.668], [0.017, 2.935, 22.566], [1.768, 9.301, 22.274], [3.518, 1.565, 24.042], [1.826, 2.659, 18.43], [1.8, 5.122, 18.387], [1.766, 11.799, 19.937], [1.739, 10.385, 18.408], [7.018, 2.935, 22.567], [3.518, 8.186, 22.565], [5.279, 11.754, 19.923], [5.095, 7.26, 12.341], [0.422, 3.1, 15.507], [1.554, 6.52, 15.497], [2.65, 6.338, 15.145], [8.751, 2.638, 18.494], [4.229, 3.616, 13.65], [7.308, 1.763, 14.816], [3.654, 9.365, 16.31], [10.326, 2.047, 14.899], [7.218, 2.61, 15.605], [0.432, 6.698, 15.803], [3.516, 3.239, 12.809], [5.214, 10.37, 18.351], [2.049, 0.704, 13.942], [6.307, 5.453, 12.189], [4.232, 10.343, 15.987], [8.663, 7.429, 16.16], [6.241, 6.744, 12.136], [6.069, 6.639, 16.752], [0.025, 3.731, 16.454], [4.706, 0.81, 15.563]]}, "run_times": ["melt and quench of 2 cells with the learned potential PET-MAD, 64 runs (165 atoms): 2,186 to 5,695 s each on 4 vCPUs (AMD EPYC, Intel Xeon).", "r²SCAN relaxation, 126 runs (165 atoms): 220 to 1,682 s each on 16 vCPUs (AMD EPYC, Intel Xeon).", "HSE06 single point, 4 runs (165 atoms): 579 to 944 s each on 16 vCPUs (AMD EPYC, Intel Xeon)."]}